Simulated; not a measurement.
{"formula": "Fr2WOCl5", "space_group": "I4mm", "property": "magnetic ground state among collinear orders", "method": {"name": "r²SCAN+U+rVV10 (U = 3 eV on W)", "program": "dft", "known_error": "On oxides and halides with a U in our tests, it told rightly whether a magnet has a net moment or is an antiferromagnet in 158 of 184, missed measured ordered moments by 0.3 μB on average, and gave an order to 10 of 11 that really have none."}, "notes": ["The moments are spins alone, and a site's is that within a sphere whose radius is about 0.4 of its atom's shortest bond. That holds only a third to three quarters of a 4d or 5d ion's spin.", "The values with spin–orbit coupling rest on a further run, with no atom moved and the spins started along c. All the others leave it out.", "Nearly all the compounds of Fr from which the hull is built are copies of like elements' compounds, so a missing competing phase is likelier than usual.", "The magnetic orders were compared without spin–orbit coupling, which is strong on W, and can change which is lowest.", "A U can give moments to a compound with one d electron that really has none, as it does the metal SrVO₃, and VO₂, whose ions really pair."], "caution": "Some of these results are doubtful; see the notes after them.", "structure": {"cell": {"a": 7.182, "c": 10.484}, "sites": [["Fr", "4b", 0, 0.5, 0], ["W", "2a", 0, 0, 0.2301], ["O", "2a", 0, 0, 0.0675], ["Cl", "2a", 0, 0, 0.4744], ["Cl", "8c", 0.2363, 0.2363, 0.2504]], "relaxed_in": "r²SCAN+U+rVV10 (U = 3 eV on W)", "starting_structure": "a guess, made by putting other elements into another crystal's structure, with its cell estimated from like compounds, by learned potentials and a fit to DFT's volumes"}, "values": {"magnetic_order": "antiferromagnetic", "kind_of_order_is_decided_in_this_method": true, "net_moment_μB_per_formula_unit": 0.0, "site_moments_μB": {"W": [0.33, -0.33], "O": [0.07, -0.07]}, "with_spin_orbit": {"sizes_of_spin_moments_μB": {"W": 0.32}}, "without_it_on_the_same_k_points": {"sizes_of_spin_moments_μB": {"W": 0.33}}, "list_of_orders": [{"order": "the ground state's order (spins opposed in all of the W–W pairs at 7.18 Å and half at 7.30 Å)", "energy_meV_per_magnetic_atom": -2.3}, {"order": "spins opposed in half of the W–W pairs at 7.18 Å and half at 7.30 Å", "energy_meV_per_magnetic_atom": -1.2}, {"order": "spins opposed in none of the W–W pairs at 7.18 Å and all at 7.30 Å", "energy_meV_per_magnetic_atom": -0.1}, {"order": "parallel spins", "energy_meV_per_magnetic_atom": 0}]}, "ground_state": {"method": "r²SCAN+U+rVV10", "program": "dft", "energy_above_hull_meV_per_atom": 0}, "notes_on_the_results": {"notes": ["By their coarse meshes of k-points, the list's energies can be several meV off.", "Spins are opposed in all of the W–W pairs at 7.18 Å and in half at 7.30 Å. The spins form alternating (110) layers, 5.1 Å apart. With its spins parallel, the net moment is 1.00 μB per formula unit, which counts the spin outside the spheres too.", "This is the lowest state found from five collinear starts. The list's distances and energies, per W, are from rougher runs with fewer k-points, on the structure relaxed from parallel spins. With the full k-points, and relaxed only where that promised a gain, this state lies 2.3 meV per W below parallel spins. Relaxing this order promised next to no gain, so its structure is the one to which the parallel start relaxed. The list leaves out the state without moments, which lies at +787.", "The electrons with a U may settle in several states, and this is the lowest that a search found in this cell.", "The gap in r²SCAN+U+rVV10 may be too narrow, but a U on Mo or W can also open a gap in a crystal that is really a metal."]}}